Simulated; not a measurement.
{"subject": "Diffusion of one Na adatom on θ-TaN(0001), with a full layer of NH in the places of the next N", "series": ["Adatoms on θ-TaN(0001), with a full layer of NH in the places of the next N, in which the adatom changes"], "substrate": "The cell has Ta₄₈H₁₂N₄₈ and one adatom, in 10.15 × 10.15 Å at 120°, and is 26.4 Å high. The slab was cut from the bulk crystal, with 7 atomic layers, and Ta outermost on both sides before its top was covered. The lowest 3 are held at the bulk's places. Its lattice constants are r²SCAN+rVV10's. θ-TaN has the structure of WC, and isn't the usual hexagonal phase, ε. Barrier films are mostly cubic or amorphous. The full, ordered layer is an idealised ending. The clean slab was relaxed in each semilocal method, also from one random shake, which found nothing lower by over 0.02 eV.", "method": {"rev-vdW-DF2": "Plane-wave PAW in the DFT code, with a cutoff of 510 eV (the middle of a smooth one), 3 × 3 k-points centred on Γ, Gaussian smearing of 0.15 eV extrapolated to zero, and a dipole correction. Sites and saddles were run without spin, unless a test of each found a lower magnetic state. Each site and saddle is converged to 0.03 eV/Å on DFT's own forces, and each saddle's DFT curvature along its path is negative or nearly zero, unless a doubt says otherwise. Forces had an SCF tolerance of 1e-6 eV an atom, which is looser than the default. Each energy had the default, and the program's search for lower electronic states. In a magnetic slab that search keeps the order of the slab's moments.", "r²SCAN+rVV10": "Converged in the same way in the same cell, with a cutoff of 510 eV. Its points began at rev-vdW-DF2's, and it had no search of its own for other sites or paths.", "RPBE": "Converged in the same way in the same cell, with a cutoff of 510 eV. Its points began at rev-vdW-DF2's, and it had no search of its own for other sites or paths.", "search": "The learned potential PET-MAD-S v1.6.0 and then PET-OMat-S v1.0.0, corrected to this case's 10 rev-vdW-DF2 points, proposed the structures. From 6 unlike places it found 2 sites and traced 2 paths between sites. Exchange with the surface's atoms isn't covered. Every energy here is DFT's, but which sites a saddle joins, and the stability of each point in other directions, rest on that corrected potential. Two uncorrected potentials also relaxed starts on and between the surface's caps. DFT tried 2 proposals of theirs, which gave no site under the lowest until then.", "left_out": "The energies have no zero-point or thermal part, and no spin–orbit coupling. The cell is neutral, and the surface has no defects but those named."}, "known_errors": ["Against 87 measured barriers on flat faces, mostly of metals, r²SCAN+rVV10's median error is 26% (0.08 eV), more often too high than too low, which misses our mark of 20%. Between cases that share an adatom or a substrate and differ by over 0.1 eV, it has the right order in 169 of 186 pairs, with a mean error of 47% of the mean difference. The measurements have errors too, and those of different laboratories sometimes differ severalfold. Only 9 of them aren't on metals (Ge(001), Si(001), TiO2(110), graphene), and there the median error is 31% (0.09 eV), or 26% in PBEsol.", "Against 26 measured adsorption energies of metal atoms, nearly all on metals, r²SCAN+rVV10's median error is 26% (0.53 eV; always guessing the measured median gives 15%), and it binds too strongly in 21. That misses our mark of 10%.", "A harder search from other starts, begun on another potential, was made for 19 random cases of this sort (4 slower ones, on the less symmetric faces above all, had not ended, and may do worse). It changed 1 of 18 barriers by over 0.03 eV (+0.12 eV), and 3 more had a value in only one of the searches. Rearranged structures are only met by chance, and it met one over 0.1 eV below the usual search's lowest in 4 of those cases. In one its lowest site was 0.1 eV (3%) lower.", "Thicker or wider slabs of this sort weren't tried with an adatom."], "meanings": "An adsorption energy is from the clean slab and the free atom, and is negative where the atom binds. A barrier for hopping is the highest saddle on the lowest route that was found from the adatom's lowest site to a copy of it, less that site's energy. A structure counts as rearranged, and not as a site, if an atom of the slab has left its place, or if the adatom lies over 2 Å below where it would touch the slab from above (by covalent radii). Hydrogen isn't counted in that height, and at a site the hydrogens may have turned, and one may have left its atom, by up to 4.2 Å.", "doubts": ["Some of these results are doubtful; see the notes after them."], "energies_eV": {"barrier for hopping, in the easiest direction": {"rev-vdW-DF2": 0.278, "r²SCAN+rVV10": 0.33, "RPBE": 0.258}, "adsorption energy": {"rev-vdW-DF2": -1.321, "r²SCAN+rVV10": -1.519, "RPBE": -0.959}, "adsorption energy in a structure with a surface bond to H opened": {"rev-vdW-DF2": -0.249, "r²SCAN+rVV10": -0.334, "RPBE": -0.071}}, "agreement_between_methods": ["The barrier for hopping spans 0.072 eV among these 3 methods, or 25% of their mean size.", "The adsorption energy spans 0.560 eV among these 3 methods, or 44% of their mean size.", "The adsorption energy in a structure with a surface bond to H opened spans 0.263 eV among these 3 methods, or 121% of their mean size.", "They agree on the sign of each energy that more than one of them gives."], "rates_per_second": {"about": "At 25, 100, 250 and 400 °C, for crossing one copy of that saddle from the site that its barrier counts from, by transition-state theory with no tunnelling or recrossing. Every method takes rev-vdW-DF2's prefactors, which treat the adatom alone, on a held slab, as a quantum harmonic oscillator. The prefactors haven't been checked against measurements, and an error of 0.1 eV in a barrier changes a rate 49-fold at 25 °C and 5.6-fold at 400 °C.", "hopping, in the easiest direction": {"prefactor": "5.6e12, 5.6e12, 5.5e12, 5.5e12 (from vibrations of 5.9, 5.9 and 7.0 THz at the site, and 6.6 and 6.9 THz across the saddle)", "rev-vdW-DF2": "1.1e8, 9.8e8, 1.2e10, 4.5e10", "r²SCAN+rVV10": "1.5e7, 1.9e8, 3.6e9, 1.9e10", "RPBE": "2.4e8, 1.8e9, 1.8e10, 6.4e10", "fastest_over_slowest": "16, 9.4, 4.9, 3.5"}}, "routes_in_rev-vdW-DF2": {"barrier for hopping, in the easiest direction": "Routes of this height span the whole plane. On the corrected potential one of them has 2 moves, of 1.7 and 1.7 Å, and advances by (-2.5, -1.5) Å."}, "sites_and_saddles_in_rev-vdW-DF2": {"lowest site": {"nearest_neighbours_A": "3 H at 2.27, 3 N at 2.31, 3 Ta at 3.27", "height_over_the_clean_slab's_outermost_atom_A": 0.56, "most_displaced_atom_of_the_slab": "H, by 0.50 Å", "adatom's_Bader_charge_e": 0.83, "adatom's_Hirshfeld_moment_muB": 0.0, "change_in_the_work_function_eV": -1.0, "atoms_around_the_adatom_A": "Na 0.00 0.00 0.00; H 2.19 0.00 -0.61; H -1.09 -1.89 -0.61; H -1.09 1.89 -0.61; N 1.73 0.00 -1.53; N -0.86 -1.50 -1.53; N -0.86 1.50 -1.53; Ta -1.69 0.00 -2.79; Ta 0.85 1.47 -2.79; Ta 0.85 -1.47 -2.79; H 1.73 3.00 -0.55; H -3.46 0.00 -0.55; H 1.73 -3.00 -0.55; N -3.40 0.00 -1.57; N 1.70 2.94 -1.57; N 1.70 -2.94 -1.57"}, "saddle of the hop": {"energy_over_the_lowest_site_eV": 0.278, "nearest_neighbours_A": "2 H at 2.20, 2 N at 2.30, 1 H at 2.69, 1 N at 2.94, 1 H at 2.94, 1 Ta at 3.04", "height_over_the_clean_slab's_outermost_atom_A": 0.75, "most_displaced_atom_of_the_slab": "H, by 0.57 Å", "adatom's_Bader_charge_e": 0.81, "adatom's_Hirshfeld_moment_muB": 0.0, "change_in_the_work_function_eV": -1.01, "adatom's_rough_share_of_the_motion_along_the_path": 0.86, "atoms_around_the_adatom_A": "Na 0.00 0.00 0.00; H -1.86 -0.84 -0.83; H 1.66 1.19 -0.83; N -1.41 -0.59 -1.72; N 1.22 0.92 -1.72; H 1.30 -2.24 -0.72; N 1.19 -2.06 -1.72; H -1.42 2.47 -0.73; Ta 0.34 -0.58 -2.96; N -1.36 2.36 -1.75; Ta -2.20 0.89 -3.00; Ta 0.33 2.35 -3.00; H -1.38 -3.54 -0.75; H 3.75 -0.57 -0.75; H -3.93 0.90 -0.74; H 1.19 3.85 -0.74; N -1.36 -3.52 -1.77; N 3.73 -0.58 -1.77"}, "other site 1": {"energy_over_the_lowest_site_eV": 0.208, "nearest_neighbours_A": "3 H at 2.27, 3 N at 2.41, 1 Ta at 2.92", "height_over_the_clean_slab's_outermost_atom_A": 0.71, "most_displaced_atom_of_the_slab": "H, by 0.46 Å", "adatom's_Bader_charge_e": 0.81, "adatom's_Hirshfeld_moment_muB": 0.0, "change_in_the_work_function_eV": -1.01, "atoms_around_the_adatom_A": "Na 0.00 0.00 0.00; H -2.15 0.00 -0.73; H 1.08 1.86 -0.73; H 1.08 -1.86 -0.73; N -1.73 0.00 -1.67; N 0.87 1.50 -1.67; N 0.87 -1.50 -1.67; Ta 0.00 0.00 -2.92; H -1.72 2.98 -0.70; H 3.44 0.00 -0.70; H -1.72 -2.98 -0.70; N -1.70 2.94 -1.72; N 3.39 0.00 -1.72; N -1.70 -2.94 -1.72; Ta -0.01 2.93 -2.97; Ta -2.53 1.47 -2.97; Ta -2.53 -1.47 -2.97; Ta 2.54 1.46 -2.97; Ta 2.54 -1.46 -2.97; Ta -0.01 -2.93 -2.97"}, "structure with a surface bond to H opened": {"found": "Apart from the search, by a relaxation that began with the atom inside such a bond. Here one N–H bond has gone from 1.02 to 4.89 Å, with that H 2.74 Å from the adatom, and one N–H bond has gone from 1.02 to 2.42 Å, with that H 2.47 Å from the adatom. Any other method relaxed this structure.", "nearest_neighbours_A": "1 N at 2.28, 1 N at 2.30, 1 H at 2.40, 1 H at 2.47, 1 N at 2.49, 1 H at 2.74, 1 Ta at 3.12, 1 H at 3.26, 1 Ta at 3.31, 1 Ta at 3.32", "height_over_the_clean_slab's_outermost_atom_A": 0.54, "most_displaced_atom_of_the_slab": "H, by 4.28 Å, with its neighbours 1 H at 0.76, 1 Na at 2.74 Å", "adatom's_Hirshfeld_moment_muB": 0.0, "atoms_around_the_adatom_A": "Na 0.00 0.00 0.00; N -0.98 -1.27 -1.62; N 1.62 0.23 -1.62; H -1.15 2.04 -0.55; H 2.23 0.86 0.63; N -0.97 1.72 -1.51; H 2.16 0.99 1.38; Ta 0.73 -1.22 -2.77; H 1.62 -2.77 -0.54; Ta -1.78 0.22 -2.77; Ta 0.73 1.67 -2.77; N 1.61 -2.74 -1.56; H -3.54 0.23 -0.53; H 1.60 3.21 -0.53; N -3.52 0.23 -1.55; N 1.59 3.18 -1.55"}}, "clean_surface": {"work_function_eV": {"rev-vdW-DF2": 3.18, "r²SCAN+rVV10": 2.89, "RPBE": 2.87}, "top_layer's_d_band_centre_from_the_Fermi_level_eV": {"rev-vdW-DF2": {"Ta": 2.07}}, "largest_Hirshfeld_moment_of_an_atom_muB": {"rev-vdW-DF2": 0.0, "r²SCAN+rVV10": 0.32, "RPBE": 0.0}}, "free_atom": {"moment_muB": {"rev-vdW-DF2": 1.0, "r²SCAN+rVV10": 1.0, "RPBE": 1.0}}, "notes_on_the_results": {"doubts": ["The search's lowest site opens no bond of the surface's caps. A separate start, with the atom inside one of the surface's bonds to H, ended with 2 such bonds open and H₂ formed, 1.07 eV higher in rev-vdW-DF2. That is only a local minimum, and other such structures, which can be far lower, weren't sought.", "For the saddle of the hop, other site 1 and clean slab, the program warned in r²SCAN+rVV10 that a lower magnetic order may exist.", "For the lowest site, the program warned in r²SCAN+rVV10 that it couldn't confirm the electronic state as the lowest.", "The clean slab is magnetic in r²SCAN+rVV10 (up to 0.32 μB on an atom), but not in rev-vdW-DF2 and RPBE. That magnetism may be an error of the functional, which its values then carry."]}, "run_times": ["r²SCAN+rVV10 relaxation of a clean slab (108 atoms): 7,607 s on 16 vCPUs (AMD EPYC).", "rev-vdW-DF2 relaxation of a clean slab, 2 runs (108 atoms): 105 to 492 s each on 16 vCPUs (AMD EPYC).", "search for sites and paths on the learned potential PET-MAD-S v1.6.0 (109 atoms): 159 s on 8 vCPUs (Intel Xeon).", "rev-vdW-DF2 single points that steer the search in the DFT code, 3 runs (109 atoms): 13 to 20 s each on one H100.", "search for sites and paths on the learned potential PET-OMat-S v1.0.0, corrected to the DFT points so far, 2 runs (109 atoms): 138 to 162 s each on 8 vCPUs (AMD EPYC, Intel Xeon).", "rev-vdW-DF2 points that settle a minimum, and its search for lower states, in the DFT code, 4 runs (109 atoms): 52 to 82 s each on one H100.", "rev-vdW-DF2 points that settle a saddle, and its search for lower states, in the DFT code (109 atoms): 56 s on one H100.", "search for sites between the caps, on the learned potential PET-MAD-S v1.6.0 (109 atoms): 60 s on 16 vCPUs (AMD EPYC).", "search for sites between the caps, on the learned potential PET-OMat-S v1.0.0 (109 atoms): 59 s on 16 vCPUs (AMD EPYC).", "rev-vdW-DF2 single point of a clean slab, with the search for lower states, in the DFT code (108 atoms): 520 s on 16 vCPUs (AMD EPYC).", "rev-vdW-DF2 states of a free atom in the DFT code (1 atoms): 24 s on 8 vCPUs (AMD EPYC).", "r²SCAN+rVV10 points that settle a minimum, and its search for lower states, in the DFT code, 3 runs (109 atoms): 175 to 267 s each on one H100.", "RPBE relaxation of a clean slab, 2 runs (108 atoms): 105 to 1,161 s each on 16 vCPUs (AMD EPYC).", "RPBE points that settle a minimum, and its search for lower states, in the DFT code, 3 runs (109 atoms): 46 to 60 s each on one H100.", "rev-vdW-DF2 single points for the adatom's vibrations in the DFT code, 2 runs (109 atoms): 32 s each on one H100.", "r²SCAN+rVV10 single point of a clean slab, with the search for lower states, in the DFT code (108 atoms): 3,255 s on 16 vCPUs (AMD EPYC).", "r²SCAN+rVV10 states of a free atom in the DFT code (1 atoms): 128 s on 8 vCPUs (Intel Xeon).", "r²SCAN+rVV10 points that settle a saddle, and its search for lower states, in the DFT code (109 atoms): 243 s on one H100.", "RPBE single point of a clean slab, with the search for lower states, in the DFT code (108 atoms): 1,010 s on 16 vCPUs (AMD EPYC).", "RPBE states of a free atom in the DFT code (1 atoms): 34 s on 8 vCPUs (Intel Xeon).", "RPBE points that settle a saddle, and its search for lower states, in the DFT code (109 atoms): 48 s on one H100."]}